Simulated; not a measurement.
{"step": "AlF* → Al* + F*", "face": "Ru(0001)", "about": "Part of a network of reactions for the thermal atomic layer deposition of Ru on itself. The slab was cut from the crystal at rev-vdW-DF2's lattice (a = 2.711, c = 4.276 Å), and is 6.4 Å thick, with its lowest 50% of atoms held. In rev-vdW-DF2's tests of this slab with Cl, CO and an adatom, a finer k-mesh than the energies' moved an energy of adsorption by up to 0.01 eV (0.5%), a wider cell (where the site was the same) by 0.01 eV (0.6%), and more held layers by 0.07 eV (3.3%), where the percentages are of those energies' mean size.", "method": "Plane-wave PAW DFT in our DFT code. rev-vdW-DF2 made the structures and vibrations, from starts that learned potentials proposed, and r²SCAN+rVV10, optB88-vdW and RPBE are single points on those structures. optB88-vdW is close kin to rev-vdW-DF2, so their agreement shows little, and RPBE has no dispersion, so it binds large fragments too weakly. A star marks what is adsorbed. Each fragment is alone in its cell on a clean face, where a film that grows is crowded and rough. Energies are electronic, with no zero-point energy unless they say so. The slab is Ru64, with its lowest 32 atoms held, in a cell of 1.02 nm² by 22.5 Å, with a dipole correction. Its k-mesh is 2×2 shifted for structures and 3×3 shifted for energies, which are extrapolated from a Gaussian smearing of 0.2 eV. Each energy had a search for lower electronic states. rev-vdW-DF2's also tested for a magnet, and the other methods have spin only where it found one. Wavenumbers are with the slab held still, so by the reduced mass the stretch of a bond to one of its atoms is too low, by up to about half where that atom is much the lighter. Reactants and products are each at their lowest found, and apart, from runs that aren't among those timed here. Free molecules and solids were relaxed in rev-vdW-DF2 too, in cells and meshes of their own, and each method has one cutoff for them and the slab. Atoms count as bonded within 1.22 times the sum of their covalent radii plus 0.1 Å, and hollows of different stacking aren't told apart.", "search": "The learned potential PET-MAD began 18 scans and 40 guesses with the bonds half made, and refined the lowest, which it also tried at 24 other places. Another learned potential climbed from 32 copies of the lowest tops. DFT tried 5 of the lowest paths, and a lower one may exist. Moves between sites and conformers are taken to be faster than the step. One calculator jumped between all these structures, which is the likely cause of any warning on its trajectory's energy.", "known_errors": ["Against 15 barriers of small molecules on Ru, Rh, Ir and NiAl, derived from measurements (three are those of functionals that match molecular beams, one of them RPBE), the mean absolute error was 0.41 eV (46% of the mean size) in rev-vdW-DF2, 0.50 (55%) in r²SCAN+rVV10, 0.35 (39%) in optB88-vdW and 0.16 (18%) in RPBE. On average rev-vdW-DF2 put the 7 from the gas 0.56 eV (77%) too low, the 5 splittings on the surface 0.29 eV (31%) too low and the 3 recombinations 0.28 eV (22%) too high. In rev-vdW-DF2, 29 differences between them of over 0.2 eV (0.87 on average) were 58% off, and 86% had the right sign. So rev-vdW-DF2 missed our pass mark (0.2 eV and 25%, with differences under 50% off and 85% right in sign). RPBE met it. Trends between faces are barely tested. No measured case had a halogen, a precursor or a large ligand, or was on Mo or a silicide.", "In all 26 whole reactions that were checked against tabulated enthalpies (of metal halides, carbonyls and RuO₄), all four methods put the way from the gaseous precursor to the film too far uphill, by a mean 1.6 to 1.9 eV a molecule (47% to 57% of the mean size). Their spread doesn't show this error, and how it's shared among the steps is unknown.", "A random 162 steps were searched again on PET-MAD alone, about three times as hard and from another seed. In rev-vdW-DF2 its top was over 0.1 eV lower (about 14% of a typical barrier) in 24, and that much higher in 11. Only 10 of the lower ones were converged saddles that lead to the products, and those were at most 0.5 eV lower.", "As a test of the program alone, VASP made r²SCAN+rVV10 single points on the same structures for 1099 steps of smaller fragments without spin. Its barriers differed from our DFT code's by a mean 0.004 eV (0.6% of their mean size), and by at most 0.03."], "outcome": "The top is a saddle that was converged on DFT's forces, with a negative curvature along its mode. DFT relaxations from its two sides gave the structures before and after it. Those could stop at 0.05 eV/Å, so either may be a shelf and no true minimum.", "top_above_the_reactants_eV": {"rev-vdW-DF2": 1.83, "r²SCAN+rVV10": 1.95, "optB88-vdW": 1.83, "RPBE": 2.05, "range": "0.22 eV, 11% of their mean size (0.12 eV without RPBE)"}, "top_above_the_free_molecule_eV": {"rev-vdW-DF2": -1.07, "r²SCAN+rVV10": -1.46, "optB88-vdW": -1.01, "RPBE": -0.49, "range": "0.97 eV, 96% of their mean size (0.45 eV without RPBE)", "signs": "agree"}, "reaction_energy_eV": {"rev-vdW-DF2": 1.63, "r²SCAN+rVV10": 1.62, "optB88-vdW": 1.65, "RPBE": 1.92, "range": "0.30 eV, 18% of their mean size (0.03 eV without RPBE)", "signs": "agree"}, "rates": {"about": "By transition-state theory, at kT/h over the highest in free energy of the top and the two sides, with no tunnelling, diffusion or count of equivalent paths. Where two fragments meet, a constant is per site, and is to be multiplied by both coverages. The adsorbate's atoms vibrate harmonically on a rigid slab, with imaginary modes and those under 50 cm⁻¹ raised to that, which understates the entropy of what is loosely bound.", "°C": [200, 300, 400], "forward": {"rev-vdW-DF2_zero_point_change_to_the_top_eV": -0.03, "rev-vdW-DF2_prefactor_over_the_top_at_300_°C_per_s": "2.5e+12", "log10_rate_constant_per_s": {"rev-vdW-DF2": [-6.8, -3.5, -1.1], "r²SCAN+rVV10": [-8.1, -4.5, -2.0], "optB88-vdW": [-6.8, -3.5, -1.1], "RPBE": [-9.2, -5.4, -2.7], "range": [2.4, 1.9, 1.6], "range_without_RPBE": [1.3, 1.0, 0.9]}}, "backward": {"rev-vdW-DF2_zero_point_change_to_the_top_eV": -0.01, "rev-vdW-DF2_prefactor_over_the_top_at_300_°C_per_s": "6.2e+12", "log10_rate_constant_per_s": {"rev-vdW-DF2": [10.8, 11.2, 11.4], "r²SCAN+rVV10": [9.4, 10.0, 10.4], "optB88-vdW": [11.0, 11.3, 11.5], "RPBE": [11.4, 11.7, 11.9], "range": [2.0, 1.7, 1.5], "range_without_RPBE": [1.6, 1.3, 1.1]}}, "from_the_gas": {"about": "Of an ideal gas that is trapped at every collision, and then either leaves or takes this step, on 15 sites a nm².", "collisions_per_site_and_s_at_10_Pa": [12000.0, 11000.0, 10000.0], "log10_chance_per_collision": {"rev-vdW-DF2": [0.0, 0.0, 0.0], "r²SCAN+rVV10": [0.0, 0.0, 0.0], "optB88-vdW": [0.0, 0.0, 0.0], "RPBE": [0.0, -0.1, -0.2], "range": [0.0, 0.1, 0.2], "range_without_RPBE": [0.0, 0.0, 0.0]}}}, "in_rev-vdW-DF2": {"apart": {"AlF*": "Al to 3 Ru", "Al*": "Al to 3 Ru", "F*": "F to 3 Ru"}, "along_the_path": {"before": {"eV_against_the_top_on_the_structures_mesh": -1.8, "parting_Al1–F2_Å": 1.66, "bonded": "Al to 3 Ru"}, "top": {"eV_against_the_top_on_the_structures_mesh": 0.0, "parting_Al1–F2_Å": 2.87, "bonded": "Al to 3 Ru; F to 1 Ru"}, "after": {"eV_against_the_top_on_the_structures_mesh": -0.01, "parting_Al1–F2_Å": 3.32, "bonded": "Al to 3 Ru; F to 1 Ru"}}, "at_the_top": {"bonds_to_the_slab_Å": {"Al1–Ru(s)": [2.48, 2.48, 2.57], "F2–Ru(s)": [1.99]}, "bader_charge_e": 0.44, "bader_charges_e": {"Al1": 1.1, "F2": -0.66}, "work_function_eV": {"clean": 5.3, "with_it": 5.16}, "d_band_centre_of_the_bonded_atoms_when_clean_eV": -1.46, "largest_move_of_a_slab_atom_Å": 0.1, "wavenumbers_cm-1": "72i 76 97 163 286 424", "structure_Å": "Al1 0.00 0.00 1.90; F2 -2.48 1.44 2.03; Ru(s) -1.30 -0.92 0.00; Ru(s) 1.53 -0.89 0.04; Ru(s) 0.15 1.58 0.00; Ru(s) -2.58 1.49 0.04"}}, "notes": ["No barrier was sought between the gas and its adsorbed state."], "run_times": ["a search for a fragment's poses with the learned potential PET-MAD (66 atoms): 135 s on 16 vCPUs (Intel Xeon).", "a search for a step's saddles with the learned potential PET-MAD (66 atoms): 1,068 s on 16 vCPUs (Intel Xeon).", "rev-vdW-DF2 search for a saddle and its ends in our DFT code, with the learned potential PET-MAD choosing the steps, 2 runs (66 atoms): 1,065 to 1,896 s each on 16 vCPUs (AMD EPYC, Intel Xeon).", "rev-vdW-DF2 relaxation of a slab in our DFT code (64 atoms): 29 s on 16 vCPUs (AMD EPYC).", "rev-vdW-DF2 single point on a slab in our DFT code, with a search for lower electronic states, 3 runs (64 to 66 atoms): 16 to 310 s each on 16 vCPUs (AMD EPYC).", "r²SCAN+rVV10 single point on a slab in our DFT code, with a search for lower electronic states, 2 runs (64 to 66 atoms): 119 to 130 s each on 16 vCPUs (AMD EPYC).", "optB88-vdW single point on a slab in our DFT code, with a search for lower electronic states, 2 runs (64 to 66 atoms): 32 to 39 s each on 16 vCPUs (AMD EPYC).", "RPBE single point on a slab in our DFT code, with a search for lower electronic states, 2 runs (64 to 66 atoms): 24 to 32 s each on 16 vCPUs (AMD EPYC).", "searches for saddles and their ends with a learned potential, and not DFT (66 atoms): 29 s on one shared H100.", "rev-vdW-DF2 force constants of an adsorbate by finite differences in our DFT code (66 atoms): 127 s on 16 vCPUs (AMD EPYC)."]}